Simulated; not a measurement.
{"fragment": "SiHF2", "formula": "SiHF2", "face": "Ru(0001)", "about": "Part of a network of reactions for the thermal atomic layer deposition of Ru on itself. The slab was cut from the crystal at rev-vdW-DF2's lattice (a = 2.711, c = 4.276 Å), and is 6.4 Å thick, with its lowest 50% of atoms held. In rev-vdW-DF2's tests of this slab with Cl, CO and an adatom, a finer k-mesh than the energies' moved an energy of adsorption by up to 0.01 eV (0.5%), a wider cell (where the site was the same) by 0.01 eV (0.6%), and more held layers by 0.07 eV (3.3%), where the percentages are of those energies' mean size.", "method": "Plane-wave PAW DFT. rev-vdW-DF2 made the structures and vibrations, from starts that learned potentials proposed, and r²SCAN+rVV10, optB88-vdW and RPBE are single points on those structures. optB88-vdW is close kin to rev-vdW-DF2, so their agreement shows little, and RPBE has no dispersion, so it binds large fragments too weakly. A star marks what is adsorbed. Each fragment is alone in its cell on a clean face, where a film that grows is crowded and rough. Energies are electronic, with no zero-point energy unless they say so. The slab is Ru64, with its lowest 32 atoms held, in a cell of 1.02 nm² by 22.5 Å, with a dipole correction. Its k-mesh is 2×2 shifted for structures and 3×3 shifted for energies, which are extrapolated from a Gaussian smearing of 0.2 eV. Each energy had a search for lower electronic states. rev-vdW-DF2's also tested for a magnet, and the other methods have spin only where it found one. Free molecules and solids were relaxed in rev-vdW-DF2 too, in cells and meshes of their own, and each method has one cutoff for them and the slab. Atoms count as bonded within 1.22 times the sum of their covalent radii plus 0.1 Å, and hollows of different stacking aren't told apart. Wavenumbers are with the slab held still, so by the reduced mass the stretch of a bond to one of its atoms is too low, by up to about half where that atom is much the lighter.", "search": "The learned potential PET-MAD relaxed 112 starts, which were made by docking it at random sites. It then tried 64 changes to the lowest. Another learned potential relaxed 144 more starts. DFT relaxed 6 of the proposed structures. Its state came from none of those searches' starts, but from a second search or a saddle's descent.", "known_errors": ["Against 9 binding energies of H, O and small molecules on Ru, Rh and Ir, derived from measurements, the mean absolute error was 0.33 eV (29% of the mean size) in rev-vdW-DF2, 0.49 (43%) in r²SCAN+rVV10, 0.33 (29%) in optB88-vdW and 0.29 (25%) in RPBE. In rev-vdW-DF2, all of them were too strong. RPBE's error is mostly that of NH₃ and two alkanes, which it binds too weakly or not at all. In rev-vdW-DF2, 7 differences between them of over 0.2 eV (0.61 on average) were 25% off, and 100% had the right sign. So rev-vdW-DF2 missed our pass mark (0.2 eV and 25%, with differences under 50% off and 85% right in sign). Trends between faces are barely tested. No measured case had a halogen, a precursor or a large ligand, or was on Mo or a compound.", "A random 75 early fragments were searched again, about three times as hard and from another seed. In rev-vdW-DF2 that found a state over 0.1 eV lower (3% of a mean formation energy) in 6 of them, by at most 0.8 eV. The larger ones among them had had about 50 to 65 starts on PET-MAD, where later ones have 112."], "first_starts_that_became_something_else_on_PET-MAD": {"SiF2* + H*": 79}, "formation_energy_eV": {"reaction": "2 HF(g) + SiH4(g) → SiHF2* + 2.5 H2(g)", "rev-vdW-DF2": -4.4, "r²SCAN+rVV10": -4.85, "optB88-vdW": -4.4, "RPBE": -3.57, "range": "1.28 eV, 30% of their mean size (0.45 eV without RPBE)", "signs": "agree"}, "in_rev-vdW-DF2": {"bonded": "Si to 3 Ru; H to 1 Ru", "bonds_to_the_slab_Å": {"Si2–Ru(s)": [2.37, 2.4, 3.03], "H3–Ru(s)": [1.68]}, "own_bonds_Å": {"F1–Si2": 1.61, "Si2–H3": 1.88, "Si2–F4": 1.62}, "bader_charge_e": 0.04, "bader_charges_e": {"F1": -0.86, "Si2": 2.03, "H3": -0.28, "F4": -0.86}, "work_function_eV": {"clean": 5.3, "with_it": 5.69}, "d_band_centre_of_the_bonded_atoms_when_clean_eV": -1.46, "largest_move_of_a_slab_atom_Å": 0.1, "wavenumbers_cm-1": "33 103 107 154 196 268 361 427 603 802 835 1771", "poses_and_their_eV_above_it_on_the_structures_mesh": [["Si to 3 Ru; H to 1 Ru", 0.0], ["Si to 2 Ru; H to 1 Ru", 0.02], ["Si to 3 Ru", 0.86]], "structure_Å": "F1 0.00 0.00 3.09; Si2 -1.03 -0.56 1.99; H3 -1.87 1.09 1.72; F4 -2.20 -1.20 2.91; Ru(s) -3.05 -1.67 0.01; Ru(s) -0.29 -1.67 0.03; Ru(s) -1.68 0.75 0.09"}, "run_times": ["a search for a fragment's poses with the learned potential PET-MAD (68 atoms): 400 s on 16 vCPUs (AMD EPYC).", "relaxations with a learned potential, and not DFT (68 atoms): 17 s on one shared H100.", "rev-vdW-DF2 relaxation of a slab, 7 runs (64 to 68 atoms): 29 to 281 s each on 16 vCPUs (AMD EPYC, Intel Xeon).", "rev-vdW-DF2 single point on a slab, with a search for lower electronic states, 3 runs (64 to 68 atoms): 16 to 492 s each on 16 vCPUs (AMD EPYC).", "r²SCAN+rVV10 single point on a slab, with a search for lower electronic states, 2 runs (64 to 68 atoms): 130 to 236 s each on 16 vCPUs (AMD EPYC, Intel Xeon).", "optB88-vdW single point on a slab, with a search for lower electronic states, 2 runs (64 to 68 atoms): 32 to 44 s each on 16 vCPUs (AMD EPYC).", "RPBE single point on a slab, with a search for lower electronic states, 2 runs (64 to 68 atoms): 24 to 138 s each on 16 vCPUs (AMD EPYC, Intel Xeon).", "rev-vdW-DF2 force constants of an adsorbate by finite differences in the DFT code (68 atoms): 288 s on 16 vCPUs (AMD EPYC)."]}